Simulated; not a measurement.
{"formula": "MgZn3S4", "space_group": "Pm", "property": "surface energy and band edges", "of": {"face": "(0 0 1)", "terminations": ["ZnS, with MgS at 1.16 Å beneath it as cut", "ZnS, with ZnS at 1.07 Å and MgS at 3.34 Å beneath it as cut"]}, "method": {"name": "r²SCAN on a slab, with HSE06 for the band edges that are marked so", "program": "dft", "known_error": "In our tests on ten faces, ionisation energies were on average 0.4 eV off in HSE06 and 0.8 in r²SCAN, and up to 1.1 and 1.7 too low (MgO), and seven faces' affinities 0.3 and 0.4 eV off on average, and up to 0.9 and 1.2; the surface energy is untested."}, "notes": ["The cut breaks 8.2 Zn–S (2.32 to 2.35 Å) bonds per nm², for the two new faces together.", "The slab's two sides differ, so its energy and stress are their means, and any pair of numbers is in the order of the terminations.", "The slab is bare and stoichiometric. A learned potential (PET-OMat) chose its cut and starting positions, from which r²SCAN relaxed it, with its middle held. A reconstruction may have been missed.", "The remaining notes are on the crystal's structure and ground state.", "The gap in r²SCAN is typically 20 to 30% too narrow, by our tests."], "structure": {"cell": {"a": 6.308, "b": 3.856, "c": 6.694, "beta": 90.03}, "sites": [["Mg", "1a", 0, 0, 0], ["Zn", "1a", 0.4992, 0, 0.6632], ["Zn", "1b", 0.4993, 0.5, 0.17], ["Zn", "1b", 1, 0.5, 0.5004], ["S", "1a", 0.1276, 0, 0.6577], ["S", "1a", 0.6125, 0, 0.9988], ["S", "1b", 0.1301, 0.5, 0.1768], ["S", "1b", 0.6271, 0.5, 0.5006]], "relaxed_in": "r²SCAN", "starting_structure": "a calculated one from the Alexandria database", "slab": {"atoms": 24, "thickness_A": 20.1, "surface_cell": {"a": 3.86, "b": 6.31, "gamma": 90.0}}}, "values": {"mean_surface_energy_J_per_m2": 0.49, "ionisation_energy_eV": [6.76, 6.45], "electron_affinity_eV": [3.81, 3.51], "ionisation_energy_hse06_eV": [7.18, 6.89], "electron_affinity_hse06_eV": [3.6, 3.31], "mean_tensile_surface_stress_averaged_over_directions_N_per_m": 0.1, "outer_atoms_move_out_from_slab_middle_A": [{"S": 0.19, "Zn": -0.57}, {"S": 0.06, "Zn": -0.47}]}, "ground_state": {"method": "r²SCAN", "program": "dft", "energy_above_hull_meV_per_atom": 19, "magnetic_order": "none"}, "notes_on_the_results": {"notes": ["Another cut of this face gives 0.56 J/m², as the mean of its two sides."]}, "run_times": {"this_property": ["The learned potential PET-OMat, first guess at the structure, which DFT may not use (8 atoms): 7 s on 4 vCPUs (AMD EPYC).", "The learned potential PET-OMat, screening and relaxations of candidate slabs, 3 runs (at most 128 atoms): from 31 s (1 face) to 2.3 min (13 faces) on 16 vCPUs, summing to 3.4 min.", "r²SCAN single point, 13 runs: from 8 s (8 atoms, 84 k-points) to 40 s (24 atoms, 24 k-points, cell with vacuum) on 4 vCPUs (AMD EPYC), summing to 4.8 min.", "r²SCAN single point, 6 runs (12 k-points, cell with vacuum): from 11 s (24 atoms) to 23 s (48 atoms) on 16 vCPUs, summing to 1.8 min.", "r²SCAN relaxation in a fixed cell, 8 runs (cell with vacuum): from 10 s (16 atoms, 15 k-points, 4 steps) to 26 s (48 atoms, 9 k-points, 5 steps) on 16 vCPUs (AMD EPYC), summing to 2.1 min.", "r²SCAN single point with band energies, 4 runs (cell with vacuum): from 20 s (24 atoms, 24 k-points, bands at 26 k-points) to 57 s (40 atoms, 12 k-points, bands at 20 k-points) on 16 vCPUs, summing to 2.8 min.", "r²SCAN single point with band energies, 2 runs (8 atoms, bands at 1 k-point): 8 s (54 k-points) and 8 s (48 k-points) on 4 vCPUs (AMD EPYC).", "HSE06 single point, 5 runs: from 10 s (8 atoms, 54 k-points) to 31 s (32 atoms, 4 k-points, cell with vacuum) on 16 vCPUs (AMD EPYC), summing to 2.0 min.", "Together these used 3.6 vCPU-hours.", "These runs were for 4 cuts of its faces together."]}}